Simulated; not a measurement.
{"material": "Ag(001) on C-ended Ti₃AlC(001) (antiperovskite structure)", "family": "metal films on conducting carbides and nitrides", "design": {"metal": "Ag(001)", "substrate": "Ti3AlC(001):C"}, "interface": "Ag(001) on C-ended Ti₃AlC(001) (antiperovskite structure)", "metal_structure": "fcc", "model": "A clean film on a clean face, at 0 K. It is strained to a common cell with at least six of its atoms to a layer, and never to a smaller one or a multiple of that, even where the two lattices match, so it usually meets the face at many different sites. The work of adhesion is the work to part them, or twice the metal's surface energy if that is less. The contact angle follows from it by the Young–Dupré equation.", "method": "r²SCAN+rVV10 with PAW at 450 eV, in the DFT code. The learned potential PET-MAD searched for the face's reconstruction and the film's placing, and DFT relaxed the lowest that it found, with the ceramic's lower half held and the film's outer layers rigid. There is no dipole correction. Each material's crystal and surface energy, and an insulator's band edges, were calculated once beforehand, and aren't among this design's timed runs.", "check_against_measurements": {"summary": "The work of adhesion was compared with published wetting, mostly read at second hand (Samsonov 1980, Xiao 1996, Nicholas 1998, Frage 2002, and others). Nearly all is of liquid drops, whose works were divided by 0.78, the median ratio of the liquids' measured tensions to the calculated surface energies. Only six pairs on these crystals were scored, too few for a verdict. Changes between Ag, Cu, Co and Ni on TiN were 0.89 J/m² off, against 1.68 for predicting none. The one change of substrate was 2.7 J/m² off, against a single doubtful angle for Co on ZrN, so the least change is supported only for a change of metal. On TiN and TiC, Ag, Cu, Co and Sn came out 0.5 to 1.2 J/m² too high. Pairs that reacted in the laboratory or were disputed were left out, though some are allowed here, such as Co on TiC. The angle was not scored, and the height is unchecked. Those six are all on the rock salt structure. Two that were found later, Cu on Mo₂C and Ag on Ti₂SnC, were missed by 0.1 and 0.2 J/m². The second was calculated to wet fully, so its value is just twice silver's surface energy. The other structures are unchecked, as are films of Sb, Bi and compounds.", "properties": {"work of adhesion": {"bar": "missed, with an error in a change of 1.30 J/m² where at most 0.45 was allowed, on 4 independent changes where 8 were needed", "least_change_taken_as_resolved": "1.5 J/m²"}}}, "warnings": ["This face's ending names its highest atoms, or an ionic crystal's highest cation, which needn't make up its whole outer plane."], "work_of_adhesion_J_per_m2": 1.99, "work_to_part_J_per_m2": 1.99, "work_to_part_before_sides_relax_J_per_m2": 2.11, "work_to_part_by_PET_MAD_J_per_m2": 1.66, "given_back_as_sides_relax_J_per_m2": {"film": 0.08, "ceramic": 0.05}, "contact_angle_degrees": 58, "metal_surface_energy_J_per_m2": 1.29, "ceramic_surface_energy_mean_of_both_faces_J_per_m2": 2.25, "first_layer_above_highest_ceramic_atom_angstrom": 2.11, "first_layer_to_nearest_ceramic_atom": {"Ag–Ti": {"least_angstrom": 2.71, "mean_angstrom": 2.8, "film_atoms": 10, "film_atoms_near_the_least": 10, "near_means_within_angstrom": 0.35}, "Ag–Al": {"least_angstrom": 4.23, "mean_angstrom": 4.67, "film_atoms": 10, "film_atoms_near_the_least": 3, "near_means_within_angstrom": 0.35}, "Ag–C": {"least_angstrom": 2.26, "mean_angstrom": 2.76, "film_atoms": 10, "film_atoms_near_the_least": 4, "near_means_within_angstrom": 0.35}}, "in_the_top_angstrom_of_a_cell_of_the_bare_face": "1 C and 2 Ti", "area_angstrom2": 86.5, "film_principal_strains": [0.0209, 0.0209], "angle_as_laid_between_film_shortest_in_plane_bond_and_face_shortest_repeat_degrees": 8.1, "k_mesh": [3, 3, 1], "crystals": ["Ti₃AlC is indexed in Pm-3m, with a = 4.160 Å, as DFT relaxed it. It started from the Materials Project's entry mp-3271, which PET-MAD relaxed first."], "structure_relaxed_by_PET_MAD": {"cell_angstrom": [[4.16, 8.321, 0.0], [-8.321, 4.16, 0.0], [0.0, 0.0, 25.733]], "elements": ["Ti", "Ti", "Ti", "Ti", "Ti", "Al", "Al", "Al", "Al", "Al", "Ti", "Ti", "Ti", "Ti", "Ti", "Ti", "Ti", "Ti", "Ti", "Ti", "C", "C", "C", "C", "C", "Ti", "Ti", "Ti", "Ti", "Ti", "Al", "Al", "Al", "Al", "Al", "Ti", "Ti", "Ti", "Ti", "Ti", "Ti", "Ti", "Ti", "Ti", "Ti", "C", "C", "C", "C", "C", "Ag", "Ag", "Ag", "Ag", "Ag", "Ag", "Ag", "Ag", "Ag", "Ag", "Ag", "Ag", "Ag", "Ag", "Ag", "Ag", "Ag", "Ag", "Ag", "Ag", "Ag", "Ag", "Ag", "Ag", "Ag", "Ag", "Ag", "Ag", "Ag", "Ag", "Ag", "Ag", "Ag", "Ag", "Ag", "Ag", "Ag", "Ag", "Ag", "Ag"], "positions_angstrom": [[-2.081, 6.24, 5.5], [-2.081, 10.401, 5.5], [-6.241, 6.24, 5.5], [2.08, 6.24, 5.5], [-2.081, 2.08, 5.5], [-4.16, 4.16, 5.611], [-4.16, 8.321, 5.611], [-0.0, 0.0, 5.611], [-0.0, 4.16, 5.611], [-0.0, 8.321, 5.611], [-2.08, 4.16, 7.549], [-2.08, 8.321, 7.549], [-6.241, 4.16, 7.549], [2.08, 4.16, 7.549], [2.08, 8.321, 7.549], [-4.16, 6.24, 7.549], [-4.16, 10.401, 7.549], [-0.0, 2.08, 7.549], [-0.0, 6.24, 7.549], [-4.16, 2.08, 7.549], [-2.08, 6.24, 7.549], [-2.08, 10.401, 7.549], [-6.241, 6.24, 7.549], [2.08, 6.24, 7.549], [-2.08, 2.08, 7.549], [-2.08, 6.255, 9.618], [-2.08, 10.384, 9.614], [-6.246, 6.26, 9.616], [2.083, 6.221, 9.616], [-2.074, 2.087, 9.621], [-4.165, 4.15, 9.658], [-4.158, 8.326, 9.707], [0.008, 0.018, 9.662], [0.012, 4.156, 9.72], [-0.018, 8.333, 9.704], [-2.1, 4.177, 11.648], [-2.175, 8.326, 11.778], [-6.218, 4.162, 11.698], [2.178, 4.16, 11.753], [2.08, 8.314, 11.618], [-4.164, 6.156, 11.675], [-4.157, 10.509, 11.691], [-0.006, 2.055, 11.766], [0.005, 6.251, 11.639], [0.01, 10.396, 11.757], [-2.085, 6.251, 11.765], [-2.078, 10.401, 11.754], [-6.242, 6.25, 11.76], [2.083, 6.244, 11.759], [-2.078, 2.085, 11.785], [-5.811, 15.812, 14.212], [-6.45, 13.066, 14.268], [-6.691, 10.14, 14.078], [-3.0, 15.493, 14.188], [-8.626, 16.452, 13.956], [-9.228, 13.343, 14.176], [-9.798, 10.437, 14.089], [-3.697, 12.511, 13.984], [-12.117, 13.692, 14.207], [-8.482, 19.321, 14.293], [-4.26, 17.183, 16.115], [-4.646, 14.208, 16.207], [-5.09, 11.312, 16.166], [-5.561, 8.444, 16.213], [-7.174, 17.551, 16.173], [-7.648, 14.698, 16.19], [-8.023, 11.685, 16.147], [-10.107, 17.907, 16.116], [-10.502, 15.114, 16.069], [-10.882, 12.146, 16.22], [-5.933, 15.896, 18.196], [-6.349, 12.983, 18.196], [-6.765, 10.071, 18.196], [-3.021, 15.48, 18.196], [-8.846, 16.312, 18.196], [-9.262, 13.399, 18.196], [-9.678, 10.487, 18.196], [-3.437, 12.567, 18.196], [-12.174, 13.815, 18.196], [-8.429, 19.224, 18.196], [-4.269, 17.144, 20.233], [-4.685, 14.232, 20.233], [-5.101, 11.319, 20.233], [-5.517, 8.407, 20.233], [-7.181, 17.56, 20.233], [-7.597, 14.648, 20.233], [-8.013, 11.735, 20.233], [-10.094, 17.976, 20.233], [-10.51, 15.064, 20.233], [-10.926, 12.151, 20.233]]}, "structure_relaxed_by_DFT": {"cell_angstrom": [[4.16, 8.321, 0.0], [-8.321, 4.16, 0.0], [0.0, 0.0, 25.733]], "elements": ["Ti", "Ti", "Ti", "Ti", "Ti", "Al", "Al", "Al", "Al", "Al", "Ti", "Ti", "Ti", "Ti", "Ti", "Ti", "Ti", "Ti", "Ti", "Ti", "C", "C", "C", "C", "C", "Ti", "Ti", "Ti", "Ti", "Ti", "Al", "Al", "Al", "Al", "Al", "Ti", "Ti", "Ti", "Ti", "Ti", "Ti", "Ti", "Ti", "Ti", "Ti", "C", "C", "C", "C", "C", "Ag", "Ag", "Ag", "Ag", "Ag", "Ag", "Ag", "Ag", "Ag", "Ag", "Ag", "Ag", "Ag", "Ag", "Ag", "Ag", "Ag", "Ag", "Ag", "Ag", "Ag", "Ag", "Ag", "Ag", "Ag", "Ag", "Ag", "Ag", "Ag", "Ag", "Ag", "Ag", "Ag", "Ag", "Ag", "Ag", "Ag", "Ag", "Ag", "Ag"], "positions_angstrom": [[-2.081, 6.24, 5.5], [-2.081, 10.401, 5.5], [-6.241, 6.24, 5.5], [2.08, 6.24, 5.5], [-2.081, 2.08, 5.5], [-4.16, 4.16, 5.611], [-4.16, 8.321, 5.611], [-0.0, 0.0, 5.611], [-0.0, 4.16, 5.611], [-0.0, 8.321, 5.611], [-2.08, 4.16, 7.549], [-2.08, 8.321, 7.549], [-6.241, 4.16, 7.549], [2.08, 4.16, 7.549], [2.08, 8.321, 7.549], [-4.16, 6.24, 7.549], [-4.16, 10.401, 7.549], [0.0, 2.08, 7.549], [0.0, 6.24, 7.549], [-4.16, 2.08, 7.549], [-2.08, 6.24, 7.549], [-2.08, 10.401, 7.549], [-6.241, 6.24, 7.549], [2.08, 6.24, 7.549], [-2.08, 2.08, 7.549], [-2.083, 6.26, 9.609], [-2.085, 10.37, 9.61], [-6.234, 6.265, 9.615], [2.081, 6.228, 9.606], [-2.081, 2.077, 9.618], [-4.172, 4.133, 9.574], [-4.155, 8.322, 9.623], [0.019, 0.018, 9.574], [0.012, 4.15, 9.66], [-0.019, 8.33, 9.639], [-2.142, 4.171, 11.504], [-2.203, 8.306, 11.706], [-6.216, 4.158, 11.526], [2.199, 4.164, 11.654], [2.119, 8.314, 11.477], [-4.174, 6.14, 11.516], [-4.156, 10.516, 11.536], [-0.015, 2.023, 11.607], [0.007, 6.262, 11.559], [0.02, 10.404, 11.616], [-2.09, 6.233, 11.806], [-2.073, 10.387, 11.824], [-6.245, 6.245, 11.855], [2.088, 6.245, 11.805], [-2.073, 2.078, 11.883], [-5.79, 15.799, 14.041], [-6.488, 13.05, 14.116], [-6.724, 10.106, 13.988], [-2.982, 15.449, 14.015], [-8.592, 16.471, 13.792], [-9.249, 13.373, 14.031], [-9.775, 10.447, 13.989], [-3.742, 12.502, 13.812], [-12.149, 13.713, 14.066], [-8.45, 19.343, 14.128], [-4.262, 17.15, 15.94], [-4.643, 14.188, 16.015], [-5.1, 11.317, 15.99], [-5.563, 8.427, 16.038], [-7.176, 17.55, 15.995], [-7.652, 14.718, 16.002], [-8.038, 11.696, 15.981], [-10.092, 17.907, 15.928], [-10.516, 15.13, 15.895], [-10.891, 12.16, 16.045], [-5.936, 15.896, 17.975], [-6.352, 12.984, 17.975], [-6.769, 10.072, 17.975], [-3.024, 15.48, 17.975], [-8.849, 16.312, 17.975], [-9.265, 13.4, 17.975], [-9.681, 10.488, 17.975], [-3.44, 12.568, 17.975], [-12.177, 13.816, 17.975], [-8.433, 19.224, 17.975], [-4.272, 17.144, 20.013], [-4.688, 14.232, 20.013], [-5.104, 11.32, 20.013], [-5.52, 8.407, 20.013], [-7.185, 17.56, 20.013], [-7.601, 14.648, 20.013], [-8.017, 11.736, 20.013], [-10.097, 17.976, 20.013], [-10.513, 15.064, 20.013], [-10.929, 12.152, 20.013]]}, "run_times": ["search of a film's placings with PET-MAD (90 atoms): 45 s on 16 vCPUs (AMD EPYC).", "r²SCAN+rVV10 relaxation of a slab, 5 runs (40 to 90 atoms): 38 to 381 s each on 16 vCPUs (AMD EPYC, Intel Xeon)."]}